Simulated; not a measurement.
{"formula": "MgMn3F8", "space_group": "Pm-3m", "property": "altermagnetism and spin splitting", "method": {"name": "r²SCAN+U (U = 1.7 eV on Mn)", "program": "dft", "known_error": "Its classing of a given order agreed with a second analysis for all 137 antiferromagnets in our tests, so it is as sure as the calculated order and structure."}, "notes": ["These values belong to the calculated collinear order, which may well not be the real one, and another order would have others.", "The remaining notes are on the crystal's structure and ground state.", "In our tests on five chlorides and bromides, the gap in r²SCAN with a U was up to 1.5 eV too narrow. We have tested no fluoride, whose gap may be several eV too narrow.", "r²SCAN+U can choose the wrong magnetic order, or give one to a crystal that really has none."], "caution": "The crystal's structure or ground state is in some doubt; see the notes after the results.", "structure": {"cell": {"a": 5.117}, "sites": [["Mg", "1a", 0, 0, 0], ["Mn", "3c", 0, 0.5, 0.5], ["F", "8g", 0.2451, 0.2451, 0.2451]], "relaxed_in": "r²SCAN+U (U = 1.7 eV on Mn)", "starting_structure": "a calculated one from the Alexandria database"}, "values": {"is_altermagnet": false, "largest_spin_moment_within_a_sphere_μB": 4.39}, "ground_state": {"method": "r²SCAN+U", "program": "dft", "energy_above_hull_meV_per_atom": 68, "magnetic_order": "antiferromagnetic", "kind_of_order_is_decided_in_this_method": false}, "notes_on_the_results": {"notes": ["In the calculated order, spins are opposed in 2/3 of the Mn–Mn pairs at 3.62 Å and in 1/3 at 5.12 Å. The real crystal's pattern can be another.", "It isn't an altermagnet, since a translation takes one spin's atoms to the other's, which makes the two spins' bands the same at every k-point. None of the orders that were searched is one.", "The remaining notes are on the crystal's structure and ground state.", "The magnetic order is undecided, since the lowest states are too close to rank with confidence.", "The gap depends on the order: in r²SCAN+U and on the same k-points, another state, with a net moment of 5.0 μB per formula unit, has a gap that is 0.19 eV narrower."]}}